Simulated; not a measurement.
{"formula": "ZnInGaO4", "space_group": "R3m", "property": "a dopant's or impurity's charge states, levels and formation energy", "of": {"defect": "Gd on Zn's site"}, "series": ["Guests on Zn's site in ZnInGaO4 (R3m)", "Gd on Zn's site in different crystals"], "results": {"r²SCAN": {"method": {"name": "r²SCAN supercell at one k-point, searched from several starting structures in PBEsol, corrected for its size, and set against HSE06's band edges, with the energies of the states that are stable or nearly so from a larger supercell of 175 atoms, with the 4f electrons of Gd held in the core, as many as Gd³⁺ has", "program": "VASP 6.6.1 for the supercells and the alignment of the band edges, and our DFT code for the host's permittivities, gap in HSE06 and competing phases, with our own scripts for the search, the relaxations and the size correction", "known_error": "As it's run here, 16 levels of single donors were 0.12 eV from measured ones on average, or 39% of their mean depth. It gave no value for 4 more, which may be the harder ones. The tests of the method as it's run here weren't blind: the calculation, and our rules for which values count, were refined after results on those cases had been seen, though nothing was fitted to them. With earlier builds and no larger supercell, a blind test missed our pass mark on 20 donors, whose depths were 0.15 eV from measured ones on average (75% of the mean depth). Any level at which the 4f shell of Gd gains or loses an electron is missing, and so is any charge that needs one. Formation energies were checked only for 8 interstitial 3d metals in Si, and were 0.43 eV (16%) from measured ones on average, and mostly too low.", "formation_energies": "They are VASP's, all raised by 0.24 eV, which is our DFT code's difference from it on single points at a charge of +1, each with its own elements. That is because VASP's PAW files here are lighter."}, "values": {"host_band_gap_in_HSE06_eV": 3.03, "stable_charges": [1, 0], "further_charges_may_be_stable": true, "transition_levels": [{"charges": "+1/0", "rests_on": "a hydrogen-like model with r²SCAN's band mass", "above_valence_band_eV": 3.0, "below_conduction_band_eV": 0.03, "kind": "shallow donor"}], "formation_energy_with_fermi_level_at_valence_band_top_eV": {"+1": -1.83, "0": 1.17}, "formation_energy_with_fermi_level_in_mid_gap_eV": -0.31, "growth_for_these_energies": {"favours_the_defect": "most", "chemical_potentials_from_elements_at_0_K_eV": {"Gd": -4.96, "Zn": -0.21}, "in_equilibrium_with": ["the phases into which the crystal would decompose, in its place", "solid InO from Alexandria", "solid ZnO from the Materials Project", "solid In₂O₃ from the Materials Project", "solid ZnGa₂O₄ from the Materials Project", "solid Gd₃Ga₅O₁₂ from the Materials Project"]}}, "bader_charges": {"method": "Bader's partition of r²SCAN's density in our DFT code, on VASP's structures and spins, in units of e. They are usually much smaller than formal charges.", "by_the_cell's_charge": {"+1": {"guest": 2.13, "atom_that_it_replaces": 1.32, "nearest_neighbours": [{"element": "O", "count": 5, "mean_charge": -1.34, "in_the_perfect_crystal": -1.31}]}}}, "second_code": {"method": "Our DFT code repeated the stable states in r²SCAN as single points on VASP's structures and spins, with its own PAW files and its own energies of the elements. It then searched each for a lower electronic state, with the spin free and the atoms held. The structures, the band edges, any change in a larger supercell and any hydrogen-like estimate are taken from the first calculation, so those aren't checked.", "formation_energy_from_the_elements_in_mid_gap": {"VASP_eV": -5.31, "dft_eV": -5.07, "difference_as_percent": 4.5}, "search_by_charge": {"+1": "It found no state more than 0.05 eV lower."}}}, "HSE06": {"method": {"name": "HSE06 supercell at one k-point, with the atoms relaxed from where r²SCAN left them after a search in PBEsol, and corrected for its size, with r²SCAN's changes of energy in a larger supercell of 175 atoms, with the 4f electrons of Gd held in the core, as many as Gd³⁺ has", "program": "Our DFT code, after the semilocal runs in VASP 6.6.1, with our own scripts for the search, the relaxations and the size correction", "known_error": "As it's run here, 19 levels of single donors were 0.10 eV from measured ones on average, or 32% of their mean depth. It gave no value for 1 more, which may be the harder ones. The tests of the method as it's run here weren't blind: the calculation, and our rules for which values count, were refined after results on those cases had been seen, though nothing was fitted to them. With an earlier build of VASP, no larger supercell and the atoms held, a blind test missed our pass mark on 20 donors, whose depths were 0.13 eV from measured ones on average (59% of the mean depth). Any level at which the 4f shell of Gd gains or loses an electron is missing, and so is any charge that needs one."}, "values": {"host_band_gap_eV": 3.06, "stable_charges": [1, 0], "further_charges_may_be_stable": true, "transition_levels": [{"charges": "+1/0", "rests_on": "a hydrogen-like model with r²SCAN's band mass", "above_valence_band_eV": 3.03, "below_conduction_band_eV": 0.03, "kind": "shallow donor"}]}}, "DD-RSH-CAM": {"method": {"name": "DD-RSH-CAM supercell at one k-point, with the atoms relaxed from where r²SCAN left them after a search in PBEsol, and corrected for its size, with r²SCAN's changes of energy in a larger supercell of 175 atoms, with the 4f electrons of Gd held in the core, as many as Gd³⁺ has", "program": "Our DFT code, after the semilocal runs in VASP 6.6.1, with our own scripts for the search, the relaxations and the size correction", "known_error": "As it's run here, 20 levels of single donors were 0.15 eV from measured ones on average, or 50% of their mean depth, and mostly too deep. The tests of the method as it's run here weren't blind: the calculation, and our rules for which values count, were refined after results on those cases had been seen, though nothing was fitted to them. With an earlier build of VASP, no larger supercell and the atoms held, a blind test missed our pass mark on 17 donors, whose depths were 0.19 eV from measured ones on average (79% of the mean depth). Any level at which the 4f shell of Gd gains or loses an electron is missing, and so is any charge that needs one."}, "values": {"host_band_gap_eV": 4.49, "stable_charges": [1, 0], "further_charges_may_be_stable": true, "transition_levels": [{"charges": "+1/0", "rests_on": "a hydrogen-like model with r²SCAN's band mass", "above_valence_band_eV": 4.46, "below_conduction_band_eV": 0.03, "kind": "shallow donor"}]}}}, "agreement": "The functionals r²SCAN, HSE06 and DD-RSH-CAM agree that this defect can turn positive (a donor level), and that it is stable at a charge of +1 and 0. A level counts here however deep it is, and needn't dope the crystal. Further charges may be stable in each. The one level that can be compared is (+1/0): r²SCAN, HSE06 and DD-RSH-CAM make it shallow by the same hydrogen-like model, and differ by under 1% of the gap. These results aren't independent: the hybrids start from r²SCAN's structures and spins, or from each other's, and try no other charge, and r²SCAN takes HSE06's band edges.", "formation_energy_from_the_elements_in_mid_gap": {"about": "The guest comes from its element at 0 K, and any atom that it replaces returns to its own, so no compound limits their chemical potentials. The Fermi level is in the middle of HSE06's gap, and each method has its own lowest charge there. The elements have r²SCAN's structures and magnetic orders in each method, but for weak moments and moves worth under 0.05 eV, and any change that r²SCAN found in a larger supercell is added in each. Unless it's noted otherwise, the r²SCAN and rev-vdW-DF2 values are VASP's, shifted by our DFT code's difference from it on single points in r²SCAN. The HSE06 value comes from the same code and supercells as its levels, with no dispersion forces. The rev-vdW-DF2 value comes from single points in VASP on r²SCAN's structures and spins, at each charge within 0.5 eV of the lowest in r²SCAN. HSE06's and rev-vdW-DF2's formation energies haven't been checked against measurements. The shift of VASP's values is 0.24 eV upwards. The 4f electrons of Gd are held in the core, in the metal too, which may move all these values alike by some tenths of an eV.", "r²SCAN": {"program": "VASP, shifted towards our DFT code", "charge": 1, "energy_eV": -5.07}, "HSE06": {"program": "our DFT code", "charge": 1, "energy_eV": -4.94, "by_charge_with_fermi_level_at_valence_band_top_eV": {"+1": -6.47}}, "rev-vdW-DF2": {"program": "VASP, shifted towards our DFT code", "charge": 1, "energy_eV": -4.75}, "agreement": {"on_the_sign": "they agree", "spread_eV": 0.32, "spread_as_percent_of_the_mean_size": 7}}, "explaining_quantities": {"about": "These are for the first supercell, and the charges that came out stable, except those whose energy is only an estimate. Each functional relaxes from the last one's structure, and stops once it's predicted to gain under 8 meV more (16 in r²SCAN, after its first step), so distances may be a few hundredths of an Å off its own minimum, or still the last one's. One k-point can split bonds that should be equal, by as much as 6% for a soft centre in a narrow gap, and so a splitting of that size doesn't show a real distortion. A guest's move off its site may be false too. Orbitals are Kohn–Sham ones at the supercell's one k-point, which misses the band edges, and count from that functional's own valence-band top with no correction for the cell's charge, so they aren't transition levels. The nearest atoms needn't all be bonded.", "host_band_edges_on_r²SCAN's_structure_with_the_mean_potentials_aligned": {"r²SCAN": {"valence_band_top_eV": 0.0, "conduction_band_bottom_eV": 1.76}, "HSE06": {"valence_band_top_eV": -0.96, "conduction_band_bottom_eV": 2.07}}, "host_static_permittivity_in_r²SCAN_principal_values": [9.4, 9.4, 13.0], "r²SCAN": {"moments_and_shares": "within VASP's atomic spheres", "nearest_atoms_of_the_replaced_atom_Å": {"O": [1.97, 1.99, 1.99, 1.99]}, "by_charge": {"+1": {"nearest_atoms_Å": {"O": [2.14, 2.16, 2.16, 2.17, 2.44]}, "guest_off_its_site_Å": 0.03, "largest_move_of_a_host_atom_Å": 0.2, "the_cell's_moment_μB": 0, "highest_filled_orbital": {"eV": -0.28, "percent_on_the_guest": 1}, "lowest_empty_orbital": {"eV": 2.72, "percent_on_the_guest": 1}}}}, "HSE06": {"moments_and_shares": "Hirshfeld's and Voronoi's, in our DFT code", "nearest_atoms_of_the_replaced_atom_Å": {"O": [1.98, 2.0, 2.0, 2.0]}, "by_charge": {"+1": {"nearest_atoms_Å": {"O": [2.15, 2.16, 2.17, 2.17, 2.44]}, "guest_off_its_site_Å": 0.02, "largest_move_of_a_host_atom_Å": 0.19, "the_cell's_moment_μB": 0, "highest_filled_orbital": {"eV": -0.26, "percent_on_the_guest": 0}, "lowest_empty_orbital": {"eV": 4.03, "percent_on_the_guest": 1}}}}, "DD-RSH-CAM": {"moments_and_shares": "Hirshfeld's and Voronoi's, in our DFT code", "nearest_atoms_of_the_replaced_atom_Å": {"O": [1.99, 2.0, 2.0, 2.0]}, "by_charge": {"+1": {"nearest_atoms_Å": {"O": [2.15, 2.15, 2.16, 2.17, 2.45]}, "guest_off_its_site_Å": 0.03, "largest_move_of_a_host_atom_Å": 0.19, "the_cell's_moment_μB": 0, "highest_filled_orbital": {"eV": -0.16, "percent_on_the_guest": 0}, "lowest_empty_orbital": {"eV": 5.49, "percent_on_the_guest": 1}}}}}, "structure": {"host": {"relaxed_in": "r²SCAN", "relaxed_by": "our DFT code", "cell": {"a": 3.311, "c": 25.765}, "sites": [["Zn", "3a", 0, 0, 0], ["In", "3a", 0, 0, 0.2157], ["Ga", "3a", 0, 0, 0.4317], ["O", "3a", 0, 0, 0.0977], ["O", "3a", 0, 0, 0.3553], ["O", "3a", 0, 0, 0.5074], ["O", "3a", 0, 0, 0.9235]], "starting_structure": "a calculated one from the Materials Project"}, "defect_in_r²SCAN": {"supercell_vectors_Å": [[-4.966, -8.601, 0.0], [4.966, -8.601, 0.0], [-1.655, -4.779, 8.588]], "the_16_nearest_atoms_from_the_guest_by_charge_Å": {"+1": [["O", -0.01, 0.01, -2.14], ["O", 1.79, -1.03, 0.63], ["O", -0.01, 2.07, 0.63], ["O", -1.8, -1.03, 0.63], ["O", 0.0, 0.0, 2.44], ["Ga", -0.02, 1.95, 2.6], ["Ga", -1.7, -0.96, 2.61], ["Ga", 1.69, -0.97, 2.62], ["Zn", -1.69, -2.92, 0.01], ["Zn", 1.68, 2.92, 0.01], ["Zn", 1.68, -2.92, 0.01], ["Zn", 3.37, 0.0, 0.01], ["Zn", -1.7, 2.93, 0.0], ["Zn", -3.38, 0.01, 0.0], ["In", 1.67, -0.96, -3.12], ["In", -0.01, 1.94, -3.13]]}}}, "notes": {"on all the methods": ["Charges from +1 to −1 were calculated, in a supercell of 63 atoms whose images lie 9.9 Å apart. There, at one mean-value k-point, away from Γ, VASP relaxed 15 defect structures with PBEsol, and then, with r²SCAN, the best at each charge that the defect held. A relaxation stops, often at its first step in the second functional, once it is predicted to gain under 4 meV more in the first or 8 meV in the second (16 after its first step), and that gain is counted. One that runs out of steps may have up to 50 meV left. The size correction (after Kumagai and Oba) uses a static permittivity of 9.4 to 13.0 by axis. Of the structures in PBEsol, 4 began from random distortions, at a charge of +1. Where PBEsol left other forms near the best there, the lowest few were relaxed in r²SCAN too. That stage found no clearly lower state that is counted.", "The 4f electrons of Gd are held in the core, so any band edge, level or trapping that they would bring is left out. At a charge of −1 the extra electrons spread widely from each of the search's usual starting structures that settled in PBEsol, whose conduction band lies too low. So four distorted starting structures were relaxed again at a k-point where that band lies 1.12 eV higher. None gave a settled structure with those electrons localised in the gap. A DX centre isn't ruled out.", "Only the nearest neighbours are listed, so longer bonds may be left out.", "Every value leaves out spin–orbit coupling, which in r²SCAN narrows the host's gap by 0.02 eV (1%).", "The host was relaxed with its symmetry kept. On a coarser k-mesh that both codes took, VASP's gap with the supercell's PAW files differs from our DFT code's in HSE06 by −0.051 eV (−1.7%), and in DD-RSH-CAM by −0.065 eV (−1.5%). The conduction-band bottom is set by our DFT code's gap, so depths below it from VASP's cells would change by as much against VASP's own.", "DD-RSH-CAM's share of exact exchange comes from the electronic permittivity in r²SCAN, and wasn't made self-consistent. Fitted to the screening in the random-phase approximation on r²SCAN's bands, its inverse range is 1.45 Å⁻¹.", "The search can still miss a lower structure. In 91 settled defects of a random sample, twelve further random starting structures at each charge that they held lowered the least energy at some Fermi level by over 0.1 eV in 11, in r²SCAN's first supercell. The median of those falls was 0.4 eV (17% of the gap), and the largest 1.9 eV. Counting unstable charges too, 27 of 424 states fell by over 0.1 eV. This record's values include no such further random structures.", "To scale any error here, 0.1 eV is 3.3% of this crystal's gap in HSE06. The tests and other runs of ours that the methods' notes cite mostly used earlier builds of the programs."], "on r²SCAN": ["Aligned by the mean electrostatic potential, HSE06's valence-band top lies 0.96 eV below r²SCAN's, and its conduction-band bottom 0.32 eV above r²SCAN's, whose gap is 1.76 eV with the supercell's settings. Unless it is said below, a deep level stays put while those edges move, so its depth changes by that edge's shift.", "With r²SCAN, VASP also relaxed the states that are stable or nearly so in a larger supercell, of 175 atoms whose images lie 12.8 Å apart, and corrected them likewise. That changed their energies by −0.08 eV at +1. The results include those changes, while the structures are the first cell's. Any other charge takes the change of the nearest one that was repeated. Counting from the valence-band top, the first cell alone gave (+1/0) shallow, about 0.029 eV from the conduction-band bottom by a hydrogen-like model.", "The level (+1/0) is shallow: no deeper state of its electron was found by a search that began in PBEsol, and a hydrogen-like model with a calculated band mass of 0.23 free-electron masses binds it by roughly 0.029 eV.", "At a charge of +1, it has 5 O at 2.14 to 2.44 Å, where Zn had 5 O at 1.97 to 2.52 Å.", "These energies put the crystal 22 meV per atom above its competing phases of other formulas, which is within the functional's error, so it is taken as level with them, which narrows the chemical potentials' range or fixes them.", "O₂ is taken as no richer than at 1000 K and 1 bar, and all else is at 0 K. With the Fermi level less than 1.83 eV above the valence-band top its energy is below zero, so it would form until it had pushed the Fermi level back.", "HSE06 often makes so wide a gap too narrow, by a few tenths of an eV or, in the widest, by over 2 eV, so levels may lie further from one edge or both than is given, and one just inside the true gap may be missed. The edges' error also passes into the formation energies of charged states, and of those with a shallow or localised carrier.", "The chemical potentials rest on energies at 0 K in r²SCAN, by our DFT code, of the elements, the host and any competing phases, each relaxed within its symmetry and searched for lower magnetic states in small cells. Those phases were picked from lists of known and predicted crystals by earlier calculations and learned potentials' estimates, so one may have been missed. Unmeasured cells that seem to be only the host with a little of the guest weren't counted.", "The potentials depend on a compound of which our lists have no measured structure. If it isn't really so stable, the defect would usually cost less.", "In our DFT code's runs too the 4f electrons of Gd were held in the core, which can put a potential that is counted from the metal some tenths of an eV off."], "on HSE06": ["Our DFT code then relaxed the perfect cell and two of the defect's structures in HSE06, on the same lattice. The perfect cell's atoms moved by up to 0.01 Å, which gained 0.02 eV, and the defect's structures were given the same moves beforehand. The valence-band top and the gap of 3.06 eV are HSE06's by our DFT code for the crystal's own cell, whose atoms were relaxed likewise, but on a k-mesh and with its symmetry kept. That widened the gap by 0.03 eV.", "At each structure's end our DFT code searched for a lower electronic state, with the net spin free. The atoms were held in that search, so it can miss a state that is lower only once they have moved. For the states that count it found none more than 0.03 eV lower.", "With r²SCAN, VASP also relaxed the states that are stable or nearly so in a larger supercell, of 175 atoms whose images lie 12.8 Å apart, and corrected them likewise. That changed their energies by −0.08 eV at +1. HSE06 wasn't run in that cell, and its energies at those charges are given the same changes. Any other charge takes the change of the nearest one that was repeated.", "As the Fermi level rises through the gap, the defect's charge goes from +1 to 0. (+1/0) is shallow: no deeper state of its electron was found, and a hydrogen-like model with a calculated band mass of 0.23 free-electron masses binds it by roughly 0.029 eV. No negative state was found to be stable in the gap.", "Counting from the valence-band top, the study from r²SCAN's energies, in HSE06's gap of 3.03 eV on r²SCAN's structure, has (+1/0) shallow, about 0.029 eV from the conduction-band bottom by a hydrogen-like model.", "At a charge of +1, it has 5 O at 2.15 to 2.44 Å, where Zn had 5 O at 1.98 to 2.52 Å.", "In HSE06 some of the charge is in a band at a charge of 0, so that state is left out.", "The defect's own relaxation in HSE06 gained 0.02 eV at +1.", "These further numbers aren't settled. A state at a charge of 0 isn't counted, since some of the charge is in a band. If it is counted, then by HSE06's own states, at +1 and 0, (+1/0) lies 0.66 eV inside the conduction band. The energy of so spread an electron depends on the cell. At its one k-point, the perfect crystal's lowest empty level lies 0.99 eV above the conduction-band bottom, and the electron gains up to 0.18 eV by exchange with itself.", "A shallow level's depth isn't the hybrid's own, since the model takes the mass and permittivity that the study in r²SCAN used. HSE06 often makes so wide a gap too narrow, by a few tenths of an eV or, in the widest, by over 2 eV, so levels may lie further from one edge or both than is given, and one just inside the true gap may be missed."], "on DD-RSH-CAM": ["Our DFT code then relaxed the perfect cell and two of the defect's structures in DD-RSH-CAM, on the same lattice. The perfect cell's atoms moved by up to 0.02 Å, which gained 0.06 eV, and the defect's structures were given the same moves beforehand. The valence-band top and the gap of 4.49 eV are DD-RSH-CAM's by our DFT code for the crystal's own cell, whose atoms were relaxed likewise, but on a k-mesh and with its symmetry kept. That widened the gap by 0.06 eV. DD-RSH-CAM's share of exact exchange falls from 100% at short range to 24% at long range, which is the inverse of the crystal's electronic permittivity, and is half way between at 0.3 Å.", "At each structure's end our DFT code searched for a lower electronic state, with the net spin free. The atoms were held in that search, so it can miss a state that is lower only once they have moved. For the states that count it found none more than 0.03 eV lower.", "With r²SCAN, VASP also relaxed the states that are stable or nearly so in a larger supercell, of 175 atoms whose images lie 12.8 Å apart, and corrected them likewise. That changed their energies by −0.08 eV at +1. DD-RSH-CAM wasn't run in that cell, and its energies at those charges are given the same changes. Any other charge takes the change of the nearest one that was repeated.", "As the Fermi level rises through the gap, the defect's charge goes from +1 to 0. (+1/0) is shallow: no deeper state of its electron was found, and a hydrogen-like model with a calculated band mass of 0.23 free-electron masses binds it by roughly 0.029 eV. No negative state was found to be stable in the gap.", "Counting from the valence-band top, the study from r²SCAN's energies, in HSE06's gap of 3.0 eV, has (+1/0) shallow, about 0.029 eV from the conduction-band bottom by a hydrogen-like model.", "At a charge of +1, it has 5 O at 2.15 to 2.45 Å, where Zn had 5 O at 1.99 to 2.52 Å.", "In DD-RSH-CAM some of the charge is in a band at a charge of 0, so that state is left out.", "The defect's own relaxation in DD-RSH-CAM gained 0.01 eV at +1.", "These further numbers aren't settled. A state at a charge of 0 isn't counted, since some of the charge is in a band. If it is counted, then by DD-RSH-CAM's own states, at +1 and 0, (+1/0) lies 0.36 eV inside the conduction band. The energy of so spread an electron depends on the cell. At its one k-point, the perfect crystal's lowest empty level lies 1.03 eV above the conduction-band bottom, and the electron gains up to 0.48 eV by exchange with itself.", "A shallow level's depth isn't the hybrid's own, since the model takes the mass and permittivity that the study in r²SCAN used. In our tests on oxides of Zn, Cd or main-group metals, DD-RSH-CAM's gap was usually wider than the measured one, in nine of them by 0.7 eV on average. So this gap may be too wide, and levels may lie nearer one edge or both than is given."]}, "run_times": ["HSE06 single point, with a search for lower states, in our DFT code (63 atoms): 171 s on 8 vCPUs (AMD EPYC).", "HSE06 relaxation, with a search for lower states, in our DFT code, 3 runs (63 atoms): 124 to 288 s each on 8 vCPUs (AMD EPYC).", "HSE06 band edges of the host in our DFT code (7 atoms): 11 s on 16 vCPUs (AMD EPYC).", "HSE06 relaxation of the host's own cell in our DFT code (7 atoms): 36 s on 8 vCPUs (AMD EPYC).", "HSE06 band edges of the host in our DFT code (7 atoms): 19 s on 8 vCPUs (AMD EPYC).", "DD-RSH-CAM single point, with a search for lower states, in our DFT code (63 atoms): 296 s on 8 vCPUs (AMD EPYC).", "DD-RSH-CAM relaxation, with a search for lower states, in our DFT code, 3 runs (63 atoms): 214 to 622 s each on 8 vCPUs (AMD EPYC).", "DD-RSH-CAM band edges of the host in our DFT code (7 atoms): 19 s on 16 vCPUs (AMD EPYC).", "DD-RSH-CAM relaxation of the host's own cell in our DFT code (7 atoms): 60 s on 8 vCPUs (AMD EPYC).", "DD-RSH-CAM band edges of the host in our DFT code (7 atoms): 63 s on 8 vCPUs (Intel Xeon).", "HSE06 single point of a reference in our DFT code, 2 runs (2 atoms): 27 to 28 s each on 8 vCPUs (AMD EPYC).", "r²SCAN single point, with a search for lower states, in our DFT code, 2 runs (63 atoms): 28 to 30 s each on 8 vCPUs (AMD EPYC).", "r²SCAN single point of a reference in our DFT code, 2 runs (2 atoms): 6 s each on 8 vCPUs (AMD EPYC)."]}